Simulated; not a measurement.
{"formula": "GeP2Se6", "space_group": "R3", "property": "large polarons", "method": {"name": "r²SCAN+rVV10, by Fröhlich's model and Feynman's solution of it, from the band masses, the Born charges and the vibrations at Γ, with the response to a field in r²SCAN", "program": "dft", "known_error": "In our tests on six simple semiconductors and halides, the electrons' coupling lay within 20% of the value that follows from measurements in five (listed by Devreese, arXiv:cond-mat/0004497) and was half of it in CuCl (whose measured phonon we took from memory), and holes, edges of d or f bands and compounds of Pb, Bi or Po weren't tested."}, "notes": ["Spin–orbit coupling is left out. Where an edge is made of the levels of Se, other than s levels, it can change that carrier's mass severalfold, and the other values change with the mass.", "Masses are in electron masses, at the polar phonons' energy from each band edge, and α is the Fröhlich coupling. The model leaves out short-range forces, which can trap a carrier whatever its α.", "Here k is in the reciprocal vectors of the cell that is given."], "caution": "Some of these results are doubtful; see the notes after them.", "structure": {"cell": {"a": 6.245, "c": 19.825}, "sites": [["Ge", "3a", 0, 0, 0], ["P", "3a", 0, 0, 0.2759], ["P", "3a", 0, 0, 0.3878], ["Se", "9b", 0.0048, 0.3181, 0.084], ["Se", "9b", 0.005, 0.6907, 0.9147]], "relaxed_in": "r²SCAN+rVV10", "starting_structure": "a calculated one from the Alexandria database"}, "values": {"electron_frohlich_coupling": 0.357, "electron_polaron_binding_meV": 7.9, "electron_polaron_mass_m_e": 0.21, "hole_frohlich_coupling": 0.953, "hole_polaron_binding_meV": 21, "hole_polaron_mass_m_e": 1.5, "mean_longitudinal_polar_phonon_meV": 22}, "ground_state": {"method": "r²SCAN+rVV10", "program": "dft", "energy_above_hull_meV_per_atom": 5, "magnetic_order": "none"}, "notes_on_the_results": {"notes": ["ε∞ is 9.81 and ε₀ is 14.5, and 1/ε∞ − 1/ε₀, as a mean over directions, is 0.0312. The longitudinal polar modes that screen most lie between 11 and 53 meV. One mean stands for them only roughly.", "Electrons, at Γ: the conductivity mass is 0.20, and α uses ⟨√m⟩² = 0.20. Summed over the polar modes, α is 0.36, and with a mean phonon of 22 meV the length √(ħ/2mω) is 29.2 Å. The polaron is bound by 7.9 meV, and its mass is 0.21.", "Holes, at a point near k = (0.32, 0.34, 0.5): the conductivity mass is 1.2, and α uses ⟨√m⟩² = 1.6. Summed over the polar modes, α is 0.95, and with a mean phonon of 22 meV the length √(ħ/2mω) is 10.5 Å. The polaron is bound by 21.2 meV, and its mass is 1.5. With the band's anisotropy, the coupling is taken to add to the polaron's mass as α = 1.34 would in a round band. By direction and band, the masses run from about 0.63 to 17 or more, so one mass stands for them only roughly. Another valley at a point near k = (0.09, 0.09, 0.28), 0.08 eV further from the gap, is left out.", "With so narrow a calculated gap, ε∞ and a light band's mass can be far off, and the polarons' values with them.", "The remaining notes are on the crystal's structure and ground state.", "At its size, the gap in r²SCAN+rVV10 is typically 20 to 40% too narrow, by our tests, and can be under half the real one."]}, "run_times": {"this_property": ["r²SCAN+rVV10 finite-difference Γ-point phonons with their ground state (9 atoms, 196 k-points): 1.7 min on 16 vCPUs (AMD EPYC).", "r²SCAN DFPT permittivity and Born charges with their ground state (9 atoms, 196 k-points, further k-points of its own for the field's response): 92 s on 16 vCPUs (AMD EPYC).", "r²SCAN+rVV10 single point with band energies, 2 runs (9 atoms, 100 k-points): 8 s (bands at 77 k-points) and 17 s (bands at 393 k-points) on 16 vCPUs (AMD EPYC).", "r²SCAN+rVV10 single point with band energies, 4 runs (9 atoms, 100 k-points): from 13 s to 22 s (both of those: bands at 15 k-points) on 4 vCPUs (Intel Xeon), summing to 65 s.", "Together these used 62 vCPU-minutes."]}}